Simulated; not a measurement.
{"material": "amorphous P₀.₆Al₀.₄O₂.₁ on GaN", "family": "amorphous insulators on GaN and silicon carbide", "design": {"channel": "GaN", "host": "P", "guest": "Al", "share": 0.4, "nitrogen": 0}, "what": "one periodic stack of amorphous P₀.₆Al₀.₄O₂.₁ and GaN(0001), with two interfaces", "formula": "Al16Ga120H18N120O93P24", "method": "Quenched from the melt with the learned potential PET-MAD, and partly relaxed in r²SCAN with the channel's inner planes held. The barriers use this stack's line-up, HSE06 edges for the channel, and dielectric-dependent PBE0 edges for the vibrating glass. The channel is two mirrored halves, whose backs are capped with hydrogen and face each other across a gap.", "check_against_measurements": {"summary": "Barriers for holes were compared with 18 photoemission values from three groups, mostly of simple oxides on GaN. A change of insulator within one group's values was 0.63 eV off, against 1.03 eV for predicting no change, but among the metal oxides alone it was hardly better than predicting no change. Barriers for electrons failed the same check (1.6 eV off, no better than no change), and oxynitrides, the interface's own dipole and the other properties are unchecked.", "properties": {"barrier for holes": {"bar": "missed, with an error in a change of 0.63 eV, where 0.5 was allowed and predicting no change gives 1.03", "least_change_taken_as_resolved": "0.65 eV"}}, "failed": {"barrier for electrons": "an error in a change of 1.63 eV, against a bar of 0.50 and 1.60 for predicting no change"}}, "known_limit": "Against 12 measured cases on GaN and SiC, ten of this method's conduction edges were within about 0.8 eV, as often high as low. MgO's was about 3 eV too low, and that of an oxide of Al and Ti 1.5 eV too high. So a change in the barrier for electrons between insulators was no better than predicting none.", "caveats": ["By our own rule, a cell is partly crystallised if its cations' strongest Bragg peak is over half a perfect crystal's. Glassy ones have 0.15 to 0.4 of it, and some lie between.", "The hybrid's gaps of these glasses can miss those of real films by about 2 eV either way. Silica's is 9.9 eV against a measured 8.9 (Afanas'ev and Stesmans, 2000), and MgO's barriers on GaN are 2.3 eV for holes and 0.1 for electrons, against a measured 1.2 and 2.8 (Supardan and colleagues, 2019)."], "quench_ps": 13.8, "partly_crystallised": false, "strongest_bragg_peak_of_the_cations": 0.201, "barriers_ev": {"electrons": 4.424, "holes": 1.664}, "r2scan_gap_at_one_k_point_ev": 0.913, "largest_force_left_ev_angstrom": 0.079, "structure_from_learned_potential": {"lattice_angstrom": [[9.567, 5.524, 0.0], [-9.567, 5.524, 0.0], [0.0, 0.0, 48.667]], "sites_fractional": [["Ga", 0.0141, 0.5088, 0.5772], ["Ga", 0.1746, 0.8413, 0.5767], ["Ga", 0.0058, 0.0053, 0.5747], ["Ga", 0.1743, 0.3431, 0.5817], ["Ga", 0.3413, 0.6724, 0.5708], ["Ga", 0.3359, 0.1687, 0.5752], ["Ga", 0.4993, 0.4988, 0.5751], ["Ga", 0.6729, 0.8324, 0.5744], ["Ga", 0.5051, 0.0008, 0.5734], ["Ga", 0.6653, 0.3308, 0.5733], ["Ga", 0.8378, 0.6688, 0.5769], ["Ga", 0.8285, 0.1588, 0.5778], ["N", 0.1721, 0.6748, 0.562], ["N", 0.3392, 0.0039, 0.5624], ["N", 0.1695, 0.1766, 0.5641], ["N", 0.332, 0.4971, 0.5622], ["N", 0.5108, 0.8379, 0.5607], ["N", 0.5, 0.3347, 0.562], ["N", 0.6709, 0.6625, 0.5626], ["N", 0.837, 0.0009, 0.5625], ["N", 0.6724, 0.1681, 0.5619], ["N", 0.8394, 0.5011, 0.5653], ["N", 0.0035, 0.8349, 0.5637], ["N", 0.0009, 0.3322, 0.5673], ["Ga", 0.1667, 0.6681, 0.5224], ["Ga", 0.3336, 0.0002, 0.5226], ["Ga", 0.1671, 0.1694, 0.5236], ["Ga", 0.3322, 0.4975, 0.5227], ["Ga", 0.502, 0.8343, 0.5216], ["Ga", 0.4992, 0.3334, 0.5223], ["Ga", 0.6672, 0.6658, 0.5227], ["Ga", 0.8335, 0.0003, 0.5228], ["Ga", 0.668, 0.1665, 0.5223], ["Ga", 0.8348, 0.5009, 0.5235], ["Ga", 0.0004, 0.8334, 0.5232], ["Ga", 0.0007, 0.3326, 0.5247], ["N", 0.0, 0.5, 0.51], ["N", 0.1667, 0.8333, 0.51], ["N", 0.0, 0.0, 0.51], ["N", 0.1667, 0.3333, 0.51], ["N", 0.3333, 0.6667, 0.51], ["N", 0.3333, 0.1667, 0.51], ["N", 0.5, 0.5, 0.51], ["N", 0.6667, 0.8333, 0.51], ["N", 0.5, 0.0, 0.51], ["N", 0.6667, 0.3333, 0.51], ["N", 0.8333, 0.6667, 0.51], ["N", 0.8333, 0.1667, 0.51], ["Ga", 0.0, 0.5, 0.4698], ["Ga", 0.1667, 0.8333, 0.4698], ["Ga", 0.0, 0.0, 0.4698], ["Ga", 0.1667, 0.3333, 0.4698], ["Ga", 0.3333, 0.6667, 0.4698], ["Ga", 0.3333, 0.1667, 0.4698], ["Ga", 0.5, 0.5, 0.4698], ["Ga", 0.6667, 0.8333, 0.4698], ["Ga", 0.5, 0.0, 0.4698], ["Ga", 0.6667, 0.3333, 0.4698], ["Ga", 0.8333, 0.6667, 0.4698], ["Ga", 0.8333, 0.1667, 0.4698], ["N", 0.1667, 0.6667, 0.4566], ["N", 0.3333, 1.0, 0.4566], ["N", 0.1667, 0.1667, 0.4566], ["N", 0.3333, 0.5, 0.4566], ["N", 0.5, 0.8333, 0.4566], ["N", 0.5, 0.3333, 0.4566], ["N", 0.6667, 0.6667, 0.4566], ["N", 0.8333, 1.0, 0.4566], ["N", 0.6667, 0.1667, 0.4566], ["N", 0.8333, 0.5, 0.4566], ["N", 0.0, 0.8333, 0.4566], ["N", 1.0, 0.3333, 0.4566], ["Ga", 0.1667, 0.6667, 0.4164], ["Ga", 0.3333, 1.0, 0.4164], ["Ga", 0.1667, 0.1667, 0.4164], ["Ga", 0.3333, 0.5, 0.4164], ["Ga", 0.5, 0.8333, 0.4164], ["Ga", 0.5, 0.3333, 0.4164], ["Ga", 0.6667, 0.6667, 0.4164], ["Ga", 0.8333, 1.0, 0.4164], ["Ga", 0.6667, 0.1667, 0.4164], ["Ga", 0.8333, 0.5, 0.4164], ["Ga", 0.0, 0.8333, 0.4164], ["Ga", 1.0, 0.3333, 0.4164], ["N", 0.0, 0.5, 0.4033], ["N", 0.1667, 0.8333, 0.4033], ["N", 0.0, 0.0, 0.4033], ["N", 0.1667, 0.3333, 0.4033], ["N", 0.3333, 0.6667, 0.4033], ["N", 0.3333, 0.1667, 0.4033], ["N", 0.5, 0.5, 0.4033], ["N", 0.6667, 0.8333, 0.4033], ["N", 0.5, 0.0, 0.4033], ["N", 0.6667, 0.3333, 0.4033], ["N", 0.8333, 0.6667, 0.4033], ["N", 0.8333, 0.1667, 0.4033], ["Ga", 0.0, 0.5, 0.3631], ["Ga", 0.1667, 0.8333, 0.3631], ["Ga", 0.0, 0.0, 0.3631], ["Ga", 0.1667, 0.3333, 0.3631], ["Ga", 0.3333, 0.6667, 0.3631], ["Ga", 0.3333, 0.1667, 0.3631], ["Ga", 0.5, 0.5, 0.3631], ["Ga", 0.6667, 0.8333, 0.3631], ["Ga", 0.5, 0.0, 0.3631], ["Ga", 0.6667, 0.3333, 0.3631], ["Ga", 0.8333, 0.6667, 0.3631], ["Ga", 0.8333, 0.1667, 0.3631], ["N", 0.1667, 0.6667, 0.3499], ["N", 0.3333, 1.0, 0.3499], ["N", 0.1667, 0.1667, 0.3499], ["N", 0.3333, 0.5, 0.3499], ["N", 0.5, 0.8333, 0.3499], ["N", 0.5, 0.3333, 0.3499], ["N", 0.6667, 0.6667, 0.3499], ["N", 0.8333, 1.0, 0.3499], ["N", 0.6667, 0.1667, 0.3499], ["N", 0.8333, 0.5, 0.3499], ["N", 0.0, 0.8333, 0.3499], ["N", 1.0, 0.3333, 0.3499], ["H", 0.3333, 1.0, 0.3289], ["H", 0.1667, 0.1667, 0.3289], ["H", 0.3333, 0.5, 0.3289], ["H", 0.5, 0.8333, 0.3289], ["H", 0.6667, 0.6667, 0.3289], ["H", 0.6667, 0.1667, 0.3289], ["H", 0.8333, 0.5, 0.3289], ["H", 0.0, 0.8333, 0.3289], ["H", 1.0, 0.3333, 0.3289], ["Ga", 0.9962, 0.4875, 0.9973], ["Ga", 0.1645, 0.8253, 0.0004], ["Ga", 0.0028, 0.9982, 0.9999], ["Ga", 0.1693, 0.3287, 0.0023], ["Ga", 0.3302, 0.6622, 0.0015], ["Ga", 0.3324, 0.1623, 0.0024], ["Ga", 0.4996, 0.4939, 0.001], ["Ga", 0.6625, 0.8259, 0.0002], ["Ga", 0.4977, 0.9959, 0.9985], ["Ga", 0.6642, 0.332, 0.9996], ["Ga", 0.8343, 0.6621, 0.9974], ["Ga", 0.8304, 0.1617, 0.0003], ["N", 0.1603, 0.6537, 0.0129], ["N", 0.3325, 0.9942, 0.013], ["N", 0.1651, 0.161, 0.0153], ["N", 0.3335, 0.497, 0.0143], ["N", 0.4984, 0.8317, 0.0133], ["N", 0.497, 0.3292, 0.0143], ["N", 0.6693, 0.6623, 0.0127], ["N", 0.8311, 0.9939, 0.0116], ["N", 0.6634, 0.163, 0.0124], ["N", 0.8378, 0.4988, 0.0119], ["N", 0.9982, 0.8297, 0.0124], ["N", 0.9992, 0.3268, 0.0129], ["Ga", 0.1651, 0.664, 0.0531], ["Ga", 0.3336, 0.9989, 0.0532], ["Ga", 0.1664, 0.1658, 0.0543], ["Ga", 0.3337, 0.4997, 0.0539], ["Ga", 0.5, 0.8338, 0.0533], ["Ga", 0.4999, 0.3332, 0.0538], ["Ga", 0.6679, 0.6661, 0.0529], ["Ga", 0.8333, 0.9992, 0.0528], ["Ga", 0.6656, 0.1662, 0.0528], ["Ga", 0.8348, 0.5007, 0.0524], ["Ga", 0.9994, 0.8326, 0.0527], ["Ga", 1.0, 0.3334, 0.0532], ["N", 0.0, 0.5, 0.0665], ["N", 0.1667, 0.8333, 0.0665], ["N", 0.0, 0.0, 0.0665], ["N", 0.1667, 0.3333, 0.0665], ["N", 0.3333, 0.6667, 0.0665], ["N", 0.3333, 0.1667, 0.0665], ["N", 0.5, 0.5, 0.0665], ["N", 0.6667, 0.8333, 0.0665], ["N", 0.5, 0.0, 0.0665], ["N", 0.6667, 0.3333, 0.0665], ["N", 0.8333, 0.6667, 0.0665], ["N", 0.8333, 0.1667, 0.0665], ["Ga", 0.0, 0.5, 0.1067], ["Ga", 0.1667, 0.8333, 0.1067], ["Ga", 0.0, 0.0, 0.1067], ["Ga", 0.1667, 0.3333, 0.1067], ["Ga", 0.3333, 0.6667, 0.1067], ["Ga", 0.3333, 0.1667, 0.1067], ["Ga", 0.5, 0.5, 0.1067], ["Ga", 0.6667, 0.8333, 0.1067], ["Ga", 0.5, 0.0, 0.1067], ["Ga", 0.6667, 0.3333, 0.1067], ["Ga", 0.8333, 0.6667, 0.1067], ["Ga", 0.8333, 0.1667, 0.1067], ["N", 0.1667, 0.6667, 0.1199], ["N", 0.3333, 1.0, 0.1199], ["N", 0.1667, 0.1667, 0.1199], ["N", 0.3333, 0.5, 0.1199], ["N", 0.5, 0.8333, 0.1199], ["N", 0.5, 0.3333, 0.1199], ["N", 0.6667, 0.6667, 0.1199], ["N", 0.8333, 1.0, 0.1199], ["N", 0.6667, 0.1667, 0.1199], ["N", 0.8333, 0.5, 0.1199], ["N", 0.0, 0.8333, 0.1199], ["N", 1.0, 0.3333, 0.1199], ["Ga", 0.1667, 0.6667, 0.1601], ["Ga", 0.3333, 1.0, 0.1601], ["Ga", 0.1667, 0.1667, 0.1601], ["Ga", 0.3333, 0.5, 0.1601], ["Ga", 0.5, 0.8333, 0.1601], ["Ga", 0.5, 0.3333, 0.1601], ["Ga", 0.6667, 0.6667, 0.1601], ["Ga", 0.8333, 1.0, 0.1601], ["Ga", 0.6667, 0.1667, 0.1601], ["Ga", 0.8333, 0.5, 0.1601], ["Ga", 0.0, 0.8333, 0.1601], ["Ga", 1.0, 0.3333, 0.1601], ["N", 0.0, 0.5, 0.1733], ["N", 0.1667, 0.8333, 0.1733], ["N", 0.0, 0.0, 0.1733], ["N", 0.1667, 0.3333, 0.1733], ["N", 0.3333, 0.6667, 0.1733], ["N", 0.3333, 0.1667, 0.1733], ["N", 0.5, 0.5, 0.1733], ["N", 0.6667, 0.8333, 0.1733], ["N", 0.5, 0.0, 0.1733], ["N", 0.6667, 0.3333, 0.1733], ["N", 0.8333, 0.6667, 0.1733], ["N", 0.8333, 0.1667, 0.1733], ["Ga", 0.0, 0.5, 0.2135], ["Ga", 0.1667, 0.8333, 0.2135], ["Ga", 0.0, 0.0, 0.2135], ["Ga", 0.1667, 0.3333, 0.2135], ["Ga", 0.3333, 0.6667, 0.2135], ["Ga", 0.3333, 0.1667, 0.2135], ["Ga", 0.5, 0.5, 0.2135], ["Ga", 0.6667, 0.8333, 0.2135], ["Ga", 0.5, 0.0, 0.2135], ["Ga", 0.6667, 0.3333, 0.2135], ["Ga", 0.8333, 0.6667, 0.2135], ["Ga", 0.8333, 0.1667, 0.2135], ["N", 0.1667, 0.6667, 0.2266], ["N", 0.3333, 1.0, 0.2266], ["N", 0.1667, 0.1667, 0.2266], ["N", 0.3333, 0.5, 0.2266], ["N", 0.5, 0.8333, 0.2266], ["N", 0.5, 0.3333, 0.2266], ["N", 0.6667, 0.6667, 0.2266], ["N", 0.8333, 1.0, 0.2266], ["N", 0.6667, 0.1667, 0.2266], ["N", 0.8333, 0.5, 0.2266], ["N", 0.0, 0.8333, 0.2266], ["N", 1.0, 0.3333, 0.2266], ["H", 0.3333, 1.0, 0.2476], ["H", 0.1667, 0.1667, 0.2476], ["H", 0.3333, 0.5, 0.2476], ["H", 0.5, 0.8333, 0.2476], ["H", 0.6667, 0.6667, 0.2476], ["H", 0.6667, 0.1667, 0.2476], ["H", 0.8333, 0.5, 0.2476], ["H", 0.0, 0.8333, 0.2476], ["H", 1.0, 0.3333, 0.2476], ["O", 0.0747, 0.579, 0.6139], ["O", 0.7933, 0.5217, 0.9205], ["O", 0.455, 0.4422, 0.7077], ["P", 0.7964, 0.3276, 0.7158], ["O", 0.3997, 0.0591, 0.8303], ["O", 0.2898, 0.1443, 0.6117], ["O", 0.5093, 0.9763, 0.6106], ["O", 0.9693, 0.2769, 0.8272], ["P", 0.9509, 0.9456, 0.86], ["O", 0.6169, 0.6338, 0.6533], ["O", 0.6184, 0.2213, 0.8714], ["O", 0.5851, 0.3259, 0.818], ["Al", 0.1711, 0.8183, 0.9319], ["O", 0.8203, 0.1649, 0.9623], ["P", 0.8165, 0.3542, 0.7635], ["O", 0.2827, 0.6486, 0.7698], ["O", 0.8203, 0.3931, 0.6285], ["O", 0.9747, 0.4274, 0.9583], ["O", 0.1842, 0.8814, 0.614], ["O", 0.5174, 0.1707, 0.9271], ["O", 0.7915, 0.9118, 0.7451], ["O", 0.3775, 0.8548, 0.688], ["O", 0.1161, 0.4757, 0.6628], ["O", 0.6452, 0.8558, 0.7014], ["O", 0.4119, 0.2882, 0.8649], ["P", 0.0496, 0.5351, 0.6837], ["O", 0.7674, 0.0862, 0.6141], ["P", 0.1858, 0.1735, 0.9541], ["O", 0.195, 0.1828, 0.9227], ["O", 0.3824, 0.6483, 0.6542], ["O", 0.9114, 0.0463, 0.8436], ["Al", 0.5082, 0.2205, 0.8477], ["O", 0.9893, 0.2559, 0.9238], ["O", 0.421, 0.9366, 0.7881], ["O", 0.5386, 0.8558, 0.7462], ["O", 0.9756, 0.9932, 0.6118], ["O", 0.3639, 0.6749, 0.6072], ["O", 0.2843, 0.8483, 0.7349], ["P", 0.004, 0.0189, 0.6428], ["Al", 0.6932, 0.7011, 0.8816], ["O", 0.6677, 0.7868, 0.6112], ["Al", 0.0536, 0.2429, 0.7984], ["O", 0.5161, 0.388, 0.9127], ["O", 0.6494, 0.1598, 0.6475], ["Al", 0.6976, 0.1649, 0.8932], ["O", 0.4917, 0.9809, 0.9602], ["O", 0.5975, 0.6652, 0.7349], ["O", 0.9109, 0.1188, 0.7776], ["P", 0.9512, 0.2002, 0.8537], ["O", 0.5473, 0.7252, 0.8768], ["Al", 0.4809, 0.7807, 0.6811], ["O", 0.3768, 0.4719, 0.886], ["O", 0.3339, 0.181, 0.7003], ["P", 0.4859, 0.6544, 0.9545], ["O", 0.1885, 0.306, 0.965], ["Al", 0.6421, 0.3556, 0.931], ["O", 0.7746, 0.7336, 0.9136], ["O", 0.7865, 0.2876, 0.9219], ["P", 0.4144, 0.6301, 0.8931], ["P", 0.2608, 0.0202, 0.6313], ["O", 0.174, 0.4061, 0.7861], ["O", 0.8317, 0.1722, 0.8726], ["P", 0.4449, 0.5573, 0.725], ["O", 0.2022, 0.9391, 0.7957], ["P", 0.6298, 0.0257, 0.6309], ["O", 0.1546, 0.8697, 0.6927], ["P", 0.2113, 0.4959, 0.7608], ["O", 0.5878, 0.2655, 0.6078], ["Al", 0.2256, 0.573, 0.6308], ["O", 0.6568, 0.3775, 0.9654], ["O", 0.9285, 0.432, 0.7826], ["P", 0.6653, 0.297, 0.6352], ["Al", 0.7693, 0.7525, 0.6358], ["O", 0.1895, 0.311, 0.6942], ["Al", 0.0628, 0.1792, 0.9029], ["O", 0.4923, 0.5256, 0.9636], ["O", 0.3512, 0.3512, 0.6607], ["O", 0.6131, 0.3711, 0.6537], ["O", 0.5886, 0.0057, 0.9114], ["O", 0.0243, 0.1591, 0.6514], ["O", 0.4168, 0.1594, 0.783], ["P", 0.4838, 0.4131, 0.884], ["O", 0.1629, 0.7866, 0.9651], ["O", 0.9317, 0.9061, 0.7863], ["P", 0.2481, 0.8268, 0.7045], ["O", 0.6663, 0.2619, 0.7749], ["O", 0.6168, 0.5277, 0.8702], ["Al", 0.5177, 0.4532, 0.6457], ["O", 0.292, 0.6464, 0.8915], ["O", 0.1383, 0.0145, 0.6501], ["O", 0.1545, 0.6435, 0.7027], ["O", 0.009, 0.7544, 0.9171], ["O", 0.0856, 0.2613, 0.8707], ["O", 0.1116, 0.4488, 0.7381], ["P", 0.3583, 0.0187, 0.8006], ["Al", 0.5015, 0.6702, 0.6273], ["P", 0.6457, 0.8315, 0.7322], ["O", 0.3778, 0.0424, 0.6482], ["O", 0.1472, 0.1646, 0.8066], ["O", 0.3974, 0.6338, 0.7065], ["O", 0.5592, 0.4172, 0.7705], ["Al", 0.1653, 0.3301, 0.6574], ["O", 0.6007, 0.9126, 0.6514], ["Al", 0.3795, 0.8216, 0.7607], ["O", 0.9367, 0.3997, 0.6978], ["P", 0.8975, 0.2884, 0.9425], ["O", 0.9886, 0.0049, 0.889], ["O", 0.6939, 0.8909, 0.7937], ["P", 0.8289, 0.958, 0.7797], ["P", 0.5554, 0.3073, 0.7875], ["O", 0.3507, 0.4843, 0.7493], ["O", 0.1855, 0.3945, 0.6206], ["O", 0.6185, 0.7896, 0.9626], ["O", 0.4831, 0.6492, 0.9228], ["P", 0.484, 0.0211, 0.9304], ["O", 0.8812, 0.8938, 0.6563], ["O", 0.8502, 0.6655, 0.6175], ["P", 0.3242, 0.3031, 0.6937], ["O", 0.3345, 0.9246, 0.9186], ["O", 0.6768, 0.2514, 0.698], ["O", 0.8209, 0.8041, 0.8585], ["Al", 0.0839, 0.9905, 0.8072], ["O", 0.9785, 0.5977, 0.6665], ["O", 0.0628, 0.9412, 0.8431], ["Al", 0.934, 0.5753, 0.632], ["O", 0.3101, 0.1605, 0.9644], ["O", 0.0461, 0.0407, 0.9623], ["O", 0.8228, 0.2484, 0.7404], ["O", 0.4826, 0.5, 0.6128], ["O", 0.8554, 0.6997, 0.9596], ["O", 0.8034, 0.4416, 0.7369], ["P", 0.8556, 0.6734, 0.9286], ["O", 0.3522, 0.6523, 0.9636]]}, "structure_after_r2scan": {"lattice_angstrom": [[9.567, 5.524, 0.0], [-9.567, 5.524, 0.0], [0.0, 0.0, 48.667]], "sites_fractional": [["Ga", 0.0119, 0.5099, 0.5776], ["Ga", 0.173, 0.8416, 0.5771], ["Ga", 0.0046, 0.0067, 0.5751], ["Ga", 0.1726, 0.3447, 0.5824], ["Ga", 0.3395, 0.673, 0.5712], ["Ga", 0.3349, 0.1695, 0.5758], ["Ga", 0.4973, 0.5, 0.5759], ["Ga", 0.6708, 0.8331, 0.5749], ["Ga", 0.5043, 0.0018, 0.574], ["Ga", 0.6642, 0.3312, 0.5735], ["Ga", 0.8359, 0.6701, 0.5773], ["Ga", 0.8272, 0.1601, 0.5783], ["N", 0.1704, 0.6753, 0.5622], ["N", 0.3381, 0.0044, 0.5627], ["N", 0.1689, 0.1775, 0.5644], ["N", 0.3307, 0.498, 0.5625], ["N", 0.5092, 0.8386, 0.561], ["N", 0.499, 0.336, 0.5624], ["N", 0.6693, 0.6637, 0.5629], ["N", 0.8355, 0.0018, 0.5629], ["N", 0.6714, 0.1687, 0.562], ["N", 0.8379, 0.5024, 0.5654], ["N", 0.0021, 0.836, 0.564], ["N", 0.9997, 0.3337, 0.5674], ["Ga", 0.1666, 0.6683, 0.5225], ["Ga", 0.3336, 0.0004, 0.5229], ["Ga", 0.1671, 0.1697, 0.5239], ["Ga", 0.332, 0.4975, 0.5229], ["Ga", 0.5019, 0.8345, 0.5218], ["Ga", 0.4989, 0.3337, 0.5226], ["Ga", 0.6669, 0.6658, 0.523], ["Ga", 0.8333, 0.0005, 0.523], ["Ga", 0.6679, 0.1664, 0.5224], ["Ga", 0.8347, 0.5011, 0.5237], ["Ga", 0.0003, 0.8335, 0.5234], ["Ga", 0.0006, 0.3328, 0.5249], ["N", 0.0, 0.5, 0.51], ["N", 0.1667, 0.8333, 0.51], ["N", 0.0, 0.0, 0.51], ["N", 0.1667, 0.3333, 0.51], ["N", 0.3333, 0.6667, 0.51], ["N", 0.3333, 0.1667, 0.51], ["N", 0.5, 0.5, 0.51], ["N", 0.6667, 0.8333, 0.51], ["N", 0.5, 0.0, 0.51], ["N", 0.6667, 0.3333, 0.51], ["N", 0.8333, 0.6667, 0.51], ["N", 0.8333, 0.1667, 0.51], ["Ga", 0.0, 0.5, 0.4698], ["Ga", 0.1667, 0.8333, 0.4698], ["Ga", 0.0, 0.0, 0.4698], ["Ga", 0.1667, 0.3333, 0.4698], ["Ga", 0.3333, 0.6667, 0.4698], ["Ga", 0.3333, 0.1667, 0.4698], ["Ga", 0.5, 0.5, 0.4698], ["Ga", 0.6667, 0.8333, 0.4698], ["Ga", 0.5, 0.0, 0.4698], ["Ga", 0.6667, 0.3333, 0.4698], ["Ga", 0.8333, 0.6667, 0.4698], ["Ga", 0.8333, 0.1667, 0.4698], ["N", 0.1667, 0.6667, 0.4566], ["N", 0.3333, 1.0, 0.4566], ["N", 0.1667, 0.1667, 0.4566], ["N", 0.3333, 0.5, 0.4566], ["N", 0.5, 0.8333, 0.4566], ["N", 0.5, 0.3333, 0.4566], ["N", 0.6667, 0.6667, 0.4566], ["N", 0.8333, 1.0, 0.4566], ["N", 0.6667, 0.1667, 0.4566], ["N", 0.8333, 0.5, 0.4566], ["N", 0.0, 0.8333, 0.4566], ["N", 1.0, 0.3333, 0.4566], ["Ga", 0.1667, 0.6667, 0.4164], ["Ga", 0.3333, 1.0, 0.4164], ["Ga", 0.1667, 0.1667, 0.4164], ["Ga", 0.3333, 0.5, 0.4164], ["Ga", 0.5, 0.8333, 0.4164], ["Ga", 0.5, 0.3333, 0.4164], ["Ga", 0.6667, 0.6667, 0.4164], ["Ga", 0.8333, 1.0, 0.4164], ["Ga", 0.6667, 0.1667, 0.4164], ["Ga", 0.8333, 0.5, 0.4164], ["Ga", 0.0, 0.8333, 0.4164], ["Ga", 1.0, 0.3333, 0.4164], ["N", 0.0, 0.5, 0.4033], ["N", 0.1667, 0.8333, 0.4033], ["N", 0.0, 0.0, 0.4033], ["N", 0.1667, 0.3333, 0.4033], ["N", 0.3333, 0.6667, 0.4033], ["N", 0.3333, 0.1667, 0.4033], ["N", 0.5, 0.5, 0.4033], ["N", 0.6667, 0.8333, 0.4033], ["N", 0.5, 0.0, 0.4033], ["N", 0.6667, 0.3333, 0.4033], ["N", 0.8333, 0.6667, 0.4033], ["N", 0.8333, 0.1667, 0.4033], ["Ga", 0.0, 0.5, 0.3631], ["Ga", 0.1667, 0.8333, 0.3631], ["Ga", 0.0, 0.0, 0.3631], ["Ga", 0.1667, 0.3333, 0.3631], ["Ga", 0.3333, 0.6667, 0.3631], ["Ga", 0.3333, 0.1667, 0.3631], ["Ga", 0.5, 0.5, 0.3631], ["Ga", 0.6667, 0.8333, 0.3631], ["Ga", 0.5, 0.0, 0.3631], ["Ga", 0.6667, 0.3333, 0.3631], ["Ga", 0.8333, 0.6667, 0.3631], ["Ga", 0.8333, 0.1667, 0.3631], ["N", 0.1667, 0.6667, 0.3499], ["N", 0.3333, 1.0, 0.3499], ["N", 0.1667, 0.1667, 0.3499], ["N", 0.3333, 0.5, 0.3499], ["N", 0.5, 0.8333, 0.3499], ["N", 0.5, 0.3333, 0.3499], ["N", 0.6667, 0.6667, 0.3499], ["N", 0.8333, 1.0, 0.3499], ["N", 0.6667, 0.1667, 0.3499], ["N", 0.8333, 0.5, 0.3499], ["N", 0.0, 0.8333, 0.3499], ["N", 1.0, 0.3333, 0.3499], ["H", 0.3333, 1.0, 0.3289], ["H", 0.1667, 0.1667, 0.3289], ["H", 0.3333, 0.5, 0.3289], ["H", 0.5, 0.8333, 0.3289], ["H", 0.6667, 0.6667, 0.3289], ["H", 0.6667, 0.1667, 0.3289], ["H", 0.8333, 0.5, 0.3289], ["H", 0.0, 0.8333, 0.3289], ["H", 1.0, 0.3333, 0.3289], ["Ga", 0.9961, 0.4907, 0.9972], ["Ga", 0.1631, 0.8254, 0.0], ["Ga", 0.0013, 0.9995, 0.0001], ["Ga", 0.1684, 0.3305, 0.0026], ["Ga", 0.3301, 0.6638, 0.002], ["Ga", 0.3301, 0.1634, 0.0022], ["Ga", 0.4999, 0.4958, 0.0009], ["Ga", 0.6624, 0.828, 0.0007], ["Ga", 0.497, 0.9978, 0.9985], ["Ga", 0.663, 0.3345, 0.9997], ["Ga", 0.8328, 0.6634, 0.9971], ["Ga", 0.8297, 0.1643, 0.0004], ["N", 0.1606, 0.6556, 0.0132], ["N", 0.3308, 0.9951, 0.0127], ["N", 0.1638, 0.1623, 0.0155], ["N", 0.3335, 0.4983, 0.0144], ["N", 0.4981, 0.8342, 0.0136], ["N", 0.4947, 0.3299, 0.0144], ["N", 0.6689, 0.6638, 0.013], ["N", 0.8306, 0.9964, 0.0119], ["N", 0.6625, 0.1654, 0.0125], ["N", 0.8374, 0.5009, 0.012], ["N", 0.9974, 0.8309, 0.0123], ["N", 0.9986, 0.329, 0.013], ["Ga", 0.165, 0.6642, 0.0531], ["Ga", 0.3333, 0.999, 0.053], ["Ga", 0.1663, 0.166, 0.0543], ["Ga", 0.3337, 0.4999, 0.0538], ["Ga", 0.4999, 0.8342, 0.0533], ["Ga", 0.4995, 0.3333, 0.0538], ["Ga", 0.6679, 0.6661, 0.0529], ["Ga", 0.8333, 0.9996, 0.0528], ["Ga", 0.6653, 0.1665, 0.0527], ["Ga", 0.8349, 0.5012, 0.0523], ["Ga", 0.9992, 0.8327, 0.0525], ["Ga", 0.9999, 0.3338, 0.0531], ["N", 0.0, 0.5, 0.0665], ["N", 0.1667, 0.8333, 0.0665], ["N", 0.0, 0.0, 0.0665], ["N", 0.1667, 0.3333, 0.0665], ["N", 0.3333, 0.6667, 0.0665], ["N", 0.3333, 0.1667, 0.0665], ["N", 0.5, 0.5, 0.0665], ["N", 0.6667, 0.8333, 0.0665], ["N", 0.5, 0.0, 0.0665], ["N", 0.6667, 0.3333, 0.0665], ["N", 0.8333, 0.6667, 0.0665], ["N", 0.8333, 0.1667, 0.0665], ["Ga", 0.0, 0.5, 0.1067], ["Ga", 0.1667, 0.8333, 0.1067], ["Ga", 0.0, 0.0, 0.1067], ["Ga", 0.1667, 0.3333, 0.1067], ["Ga", 0.3333, 0.6667, 0.1067], ["Ga", 0.3333, 0.1667, 0.1067], ["Ga", 0.5, 0.5, 0.1067], ["Ga", 0.6667, 0.8333, 0.1067], ["Ga", 0.5, 0.0, 0.1067], ["Ga", 0.6667, 0.3333, 0.1067], ["Ga", 0.8333, 0.6667, 0.1067], ["Ga", 0.8333, 0.1667, 0.1067], ["N", 0.1667, 0.6667, 0.1199], ["N", 0.3333, 1.0, 0.1199], ["N", 0.1667, 0.1667, 0.1199], ["N", 0.3333, 0.5, 0.1199], ["N", 0.5, 0.8333, 0.1199], ["N", 0.5, 0.3333, 0.1199], ["N", 0.6667, 0.6667, 0.1199], ["N", 0.8333, 1.0, 0.1199], ["N", 0.6667, 0.1667, 0.1199], ["N", 0.8333, 0.5, 0.1199], ["N", 0.0, 0.8333, 0.1199], ["N", 1.0, 0.3333, 0.1199], ["Ga", 0.1667, 0.6667, 0.1601], ["Ga", 0.3333, 1.0, 0.1601], ["Ga", 0.1667, 0.1667, 0.1601], ["Ga", 0.3333, 0.5, 0.1601], ["Ga", 0.5, 0.8333, 0.1601], ["Ga", 0.5, 0.3333, 0.1601], ["Ga", 0.6667, 0.6667, 0.1601], ["Ga", 0.8333, 1.0, 0.1601], ["Ga", 0.6667, 0.1667, 0.1601], ["Ga", 0.8333, 0.5, 0.1601], ["Ga", 0.0, 0.8333, 0.1601], ["Ga", 1.0, 0.3333, 0.1601], ["N", 0.0, 0.5, 0.1733], ["N", 0.1667, 0.8333, 0.1733], ["N", 0.0, 0.0, 0.1733], ["N", 0.1667, 0.3333, 0.1733], ["N", 0.3333, 0.6667, 0.1733], ["N", 0.3333, 0.1667, 0.1733], ["N", 0.5, 0.5, 0.1733], ["N", 0.6667, 0.8333, 0.1733], ["N", 0.5, 0.0, 0.1733], ["N", 0.6667, 0.3333, 0.1733], ["N", 0.8333, 0.6667, 0.1733], ["N", 0.8333, 0.1667, 0.1733], ["Ga", 0.0, 0.5, 0.2135], ["Ga", 0.1667, 0.8333, 0.2135], ["Ga", 0.0, 0.0, 0.2135], ["Ga", 0.1667, 0.3333, 0.2135], ["Ga", 0.3333, 0.6667, 0.2135], ["Ga", 0.3333, 0.1667, 0.2135], ["Ga", 0.5, 0.5, 0.2135], ["Ga", 0.6667, 0.8333, 0.2135], ["Ga", 0.5, 0.0, 0.2135], ["Ga", 0.6667, 0.3333, 0.2135], ["Ga", 0.8333, 0.6667, 0.2135], ["Ga", 0.8333, 0.1667, 0.2135], ["N", 0.1667, 0.6667, 0.2266], ["N", 0.3333, 1.0, 0.2266], ["N", 0.1667, 0.1667, 0.2266], ["N", 0.3333, 0.5, 0.2266], ["N", 0.5, 0.8333, 0.2266], ["N", 0.5, 0.3333, 0.2266], ["N", 0.6667, 0.6667, 0.2266], ["N", 0.8333, 1.0, 0.2266], ["N", 0.6667, 0.1667, 0.2266], ["N", 0.8333, 0.5, 0.2266], ["N", 0.0, 0.8333, 0.2266], ["N", 1.0, 0.3333, 0.2266], ["H", 0.3333, 1.0, 0.2476], ["H", 0.1667, 0.1667, 0.2476], ["H", 0.3333, 0.5, 0.2476], ["H", 0.5, 0.8333, 0.2476], ["H", 0.6667, 0.6667, 0.2476], ["H", 0.6667, 0.1667, 0.2476], ["H", 0.8333, 0.5, 0.2476], ["H", 0.0, 0.8333, 0.2476], ["H", 1.0, 0.3333, 0.2476], ["O", 0.0695, 0.5817, 0.6142], ["O", 0.7789, 0.5275, 0.921], ["O", 0.4445, 0.4516, 0.711], ["P", 0.8033, 0.3668, 0.7176], ["O", 0.4009, 0.0839, 0.8306], ["O", 0.2909, 0.147, 0.6124], ["O", 0.5105, 0.9808, 0.6111], ["O", 0.9549, 0.2841, 0.828], ["P", 0.9393, 0.9527, 0.86], ["O", 0.6113, 0.6387, 0.654], ["O", 0.6114, 0.2453, 0.8735], ["O", 0.5791, 0.3535, 0.8196], ["Al", 0.1619, 0.8134, 0.9319], ["O", 0.8137, 0.1699, 0.9628], ["P", 0.8104, 0.3779, 0.7656], ["O", 0.3017, 0.6786, 0.7758], ["O", 0.8155, 0.3991, 0.6309], ["O", 0.9692, 0.4306, 0.9588], ["O", 0.1791, 0.882, 0.6143], ["O", 0.5098, 0.181, 0.9293], ["O", 0.7878, 0.9253, 0.7456], ["O", 0.3876, 0.8785, 0.6909], ["O", 0.1104, 0.481, 0.6627], ["O", 0.6425, 0.8633, 0.7019], ["O", 0.3968, 0.2979, 0.8665], ["P", 0.0523, 0.5488, 0.6838], ["O", 0.7692, 0.0981, 0.6153], ["P", 0.1792, 0.1758, 0.954], ["O", 0.1861, 0.1853, 0.9227], ["O", 0.3787, 0.6613, 0.6549], ["O", 0.8952, 0.0512, 0.8443], ["Al", 0.5036, 0.2433, 0.8489], ["O", 0.9835, 0.2597, 0.9244], ["O", 0.4264, 0.9745, 0.7872], ["O", 0.5391, 0.8793, 0.7462], ["O", 0.9759, 0.0049, 0.6122], ["O", 0.3592, 0.6765, 0.6076], ["O", 0.2761, 0.851, 0.7366], ["P", 0.0024, 0.0231, 0.6433], ["Al", 0.682, 0.7115, 0.882], ["O", 0.6641, 0.7916, 0.6119], ["Al", 0.0458, 0.2615, 0.7992], ["O", 0.4979, 0.3946, 0.9145], ["O", 0.6443, 0.164, 0.649], ["Al", 0.6879, 0.1788, 0.8935], ["O", 0.4857, 0.9863, 0.9604], ["O", 0.5865, 0.6789, 0.7377], ["O", 0.9078, 0.1381, 0.7773], ["P", 0.9369, 0.2058, 0.8542], ["O", 0.5349, 0.7356, 0.8774], ["Al", 0.478, 0.7925, 0.6821], ["O", 0.3626, 0.4827, 0.8879], ["O", 0.3218, 0.1921, 0.7027], ["P", 0.486, 0.6628, 0.9549], ["O", 0.1848, 0.3088, 0.9653], ["Al", 0.628, 0.366, 0.9319], ["O", 0.7675, 0.7439, 0.9138], ["O", 0.7808, 0.2942, 0.9227], ["P", 0.4058, 0.6424, 0.8947], ["P", 0.2575, 0.0206, 0.6317], ["O", 0.1692, 0.4304, 0.7893], ["O", 0.8173, 0.1791, 0.8729], ["P", 0.4353, 0.5708, 0.727], ["O", 0.2014, 0.9639, 0.7966], ["P", 0.6301, 0.0331, 0.6317], ["O", 0.1545, 0.8805, 0.6945], ["P", 0.2119, 0.5287, 0.7653], ["O", 0.5889, 0.2651, 0.608], ["Al", 0.221, 0.5769, 0.6312], ["O", 0.651, 0.3894, 0.9665], ["O", 0.9137, 0.4328, 0.7871], ["P", 0.6598, 0.3001, 0.636], ["Al", 0.7641, 0.755, 0.6363], ["O", 0.1818, 0.3259, 0.696], ["Al", 0.0544, 0.1837, 0.9029], ["O", 0.4914, 0.5335, 0.964], ["O", 0.3453, 0.3636, 0.6628], ["O", 0.5978, 0.3689, 0.6532], ["O", 0.5776, 0.0175, 0.9112], ["O", 0.0231, 0.1614, 0.6533], ["O", 0.4087, 0.1916, 0.7845], ["P", 0.4688, 0.4225, 0.8857], ["O", 0.1479, 0.7757, 0.965], ["O", 0.9261, 0.9248, 0.7872], ["P", 0.251, 0.8405, 0.7058], ["O", 0.6554, 0.298, 0.7747], ["O", 0.6029, 0.5363, 0.8723], ["Al", 0.5093, 0.4579, 0.6466], ["O", 0.2851, 0.6616, 0.8964], ["O", 0.1353, 0.0159, 0.6504], ["O", 0.1666, 0.6596, 0.7005], ["O", 0.9996, 0.7567, 0.9177], ["O", 0.0713, 0.2664, 0.8711], ["O", 0.109, 0.5011, 0.7438], ["P", 0.3577, 0.0483, 0.8008], ["Al", 0.4976, 0.6778, 0.6283], ["P", 0.6414, 0.8458, 0.7329], ["O", 0.3715, 0.0377, 0.649], ["O", 0.138, 0.1831, 0.8083], ["O", 0.3927, 0.6463, 0.7073], ["O", 0.5463, 0.4523, 0.7738], ["Al", 0.1581, 0.3357, 0.6586], ["O", 0.6022, 0.921, 0.6523], ["Al", 0.384, 0.8461, 0.7625], ["O", 0.9473, 0.4219, 0.701], ["P", 0.8905, 0.2925, 0.9426], ["O", 0.9767, 0.0098, 0.8892], ["O", 0.6901, 0.9133, 0.7938], ["P", 0.8249, 0.9775, 0.7798], ["P", 0.5464, 0.3399, 0.7891], ["O", 0.3359, 0.5002, 0.7507], ["O", 0.1805, 0.3975, 0.6213], ["O", 0.6181, 0.7971, 0.9635], ["O", 0.4858, 0.6617, 0.9233], ["P", 0.475, 0.0305, 0.9309], ["O", 0.8786, 0.8968, 0.6564], ["O", 0.8458, 0.6689, 0.6179], ["P", 0.3155, 0.3159, 0.696], ["O", 0.3237, 0.9358, 0.9203], ["O", 0.6878, 0.3119, 0.6985], ["O", 0.8113, 0.8094, 0.8588], ["Al", 0.0785, 0.0101, 0.8078], ["O", 0.9766, 0.6077, 0.667], ["O", 0.054, 0.9533, 0.8431], ["Al", 0.9307, 0.5802, 0.6326], ["O", 0.3024, 0.1614, 0.9645], ["O", 0.0401, 0.0439, 0.9627], ["O", 0.8091, 0.2714, 0.7415], ["O", 0.4777, 0.5041, 0.6136], ["O", 0.8449, 0.706, 0.9597], ["O", 0.8214, 0.4816, 0.7398], ["P", 0.8459, 0.6803, 0.9286], ["O", 0.3519, 0.6593, 0.9642]]}, "definitions": "The barrier for holes is the channel's valence edge less the insulator's, and that for electrons is the insulator's conduction edge less the channel's. By our own rule, the glass's valence edge passes over one filled level for every 20 anions, which in oxides usually puts it 0.2 to 0.7 eV under the highest, and with nitrogen can put it further. Its conduction edge passes over up to as many empty levels that are spread over fewer than ten atoms.", "run_times": ["r²SCAN and HSE06 on the channel's crystal (4 atoms): 11 s on 16 vCPUs (Intel Xeon).", "melt, quench and vibrations of the glass with PET-MAD, 6 runs (118 atoms): 1,364 to 1,932 s each on 4 vCPUs (AMD EPYC, Intel Xeon).", "r²SCAN relaxation of the glass in the DFT code, 6 runs (118 atoms): 126 to 935 s each on 16 vCPUs (AMD EPYC, Intel Xeon).", "levels of the glass in the DFT code, once with HSE06 and twice with dielectric-dependent PBE0, 6 runs (118 atoms): 244 to 458 s each on 16 vCPUs (AMD EPYC, Intel Xeon).", "melt and quench of the insulator on the channel with PET-MAD, 10 runs (301 atoms): 722 to 1,872 s each on 16 vCPUs (AMD EPYC, Intel Xeon).", "r²SCAN relaxation of the stack in the DFT code, 10 runs (391 atoms): 508 to 863 s each on 16 vCPUs (AMD EPYC, Intel Xeon)."]}